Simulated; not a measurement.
{"formula": "CdF2", "space_group": "Fm-3m", "property": "the elastic constants, and the bulk, shear and Young's moduli", "method": {"name": "small strains, starting from the crystal as relaxed in MS2", "program": "VASP 6.6.1", "run_in": "MS2", "as_run": ["VASP strained the relaxed crystal, in MS2."], "in_general": "The cell is strained slightly along each independent direction, its atoms are relaxed, and the elastic constants are read from the stresses, in the ground state's own method and magnetic order. The moduli are Hill's means for a dense polycrystal at 0 K. They say how a perfect crystal gives at first, and nothing of when it yields or breaks. Our DFT code, VASP or ABINIT gives the forces and stresses, and our own scripts fit the constants to them. Outside our DFT code they also relax the atoms, and they correct VASP's stress for its cutoff."}, "notes": ["VASP strained the relaxed crystal, in MS2."], "structure": {"cell": {"a": 5.392}, "sites": [["Cd", "4a", 0, 0, 0], ["F", "8c", 0.25, 0.25, 0.25]], "relaxed_in": "MS2", "starting_structure": "a measured one from the Crystallography Open Database"}, "values": {"bulk_modulus_in_GPa": 109, "shear_modulus_in_GPa": 33, "Young's_modulus_in_GPa": 89}, "notes_on_the_results": {"notes": ["Elastic constants in GPa (atoms relaxed under strains of about 1%): C₁₁ = 184, C₁₂ = 71.3, C₄₄ = 22.1.", "A polycrystal, by Hill's mean: bulk modulus 109 GPa, shear modulus 32.5 GPa, Young's modulus 88.7 GPa, Poisson's ratio 0.36."]}, "run_times": {"this_calculation": ["The learned potential PET-OMat, finite-difference Hessian to precondition DFT's relaxation, 2 runs (3 atoms): 9 to 10 s each on 4 vCPUs (Intel Xeon).", "VASP, MS2 relaxation in a fixed cell for the elastic constants, 2 runs (3 atoms, 432 k-points, 2 steps): 59 to 73 s each on 4 vCPUs (AMD EPYC).", "Together these used 10 vCPU-minutes."]}}